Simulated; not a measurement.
{"formula": "Cu2As2O7", "space_group": "C2/c", "property": "Bader charges", "method": {"name": "r²SCAN, with Bader's analysis of the density", "program": "our DFT code", "known_error": "In our tests on over 100 crystals, our DFT code's and VASP's mean charges of an element differed by 0.01 e in the median, and by about 0.3 e at most, in perchlorates, where our DFT code's match a calculation with all the electrons."}, "notes": ["A Bader charge is not an oxidation state: in a salt it's usually smaller, and in an alloy it also counts how the atoms share the space.", "Our own script averages the atoms' charges, and gives any maximum of the density on a bond between two like atoms of a non-metal or metalloid to those atoms.", "The remaining notes are on the crystal's structure and ground state.", "r²SCAN can choose the wrong magnetic order, or give one to a crystal that really has none."], "caution": "The crystal's structure or ground state is in some doubt; see the notes after the results.", "values": {"mean_charges_e": {"Cu": 1.31, "As": 2.85, "O": -1.19}, "mean_basin_volumes_Å3": {"Cu": 10.4, "As": 7.7, "O": 14.6}}, "structure": {"cell": {"a": 7.385, "b": 8.224, "c": 9.829, "beta": 112.04}, "sites": [["Cu", "8f", 0.0333, 0.1836, 0.49], ["As", "8f", 0.1945, 0.4854, 0.7062], ["O", "4e", 0, 0.5849, 0.25], ["O", "8f", 0.1136, -0.0001, 0.6306], ["O", "8f", 0.1575, 0.3413, 0.1151], ["O", "8f", 0.2322, 0.3312, 0.6086]], "relaxed_in": "r²SCAN", "starting_structure": "a measured one from the Crystallography Open Database"}, "ground_state": {"method": "r²SCAN", "program": "our DFT code", "energy_above_hull_meV_per_atom": 1, "magnetic_order": "antiferromagnetic"}, "notes_on_the_results": {"notes": ["The remaining notes are on the crystal's structure and ground state.", "Without a U, the gap in r²SCAN of a compound with moments on an open d shell can be several times too narrow."]}, "run_times": {"this_property": ["Our DFT code, r²SCAN single point with Bader charges (44 atoms, 72 k-points, spin-polarised): 71 s on 16 vCPUs (Intel Xeon)."]}}